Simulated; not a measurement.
{"formula": "Zr2Zn3", "space_group": "Fdd2", "property": "relaxed structure and formation energy", "method": {"name": "r²SCAN", "program": "dft", "known_error": "On alloys and other crystals with few anions or none in our tests, it missed measured formation enthalpies by 0.05 eV per atom and volumes by 1.5% on average. Its competing phases and elements may have used any of our builds. Put on one zero, their energies agreed within 0.13 meV per atom in nine of ten, but about one magnetic run in fifty ended in another state."}, "notes": ["A learned potential took the relaxation's first steps, and DFT finished it. No distortion of lower symmetry was looked for, except any that an order of spins or orbitals brings, so the crystal may be unstable against one.", "The hull is built from a list of measured and predicted phases of these elements, in the same method. Most of those were relaxed by a learned potential and then loosely by DFT, which in a few left the potential's cell as it was.", "In our tests the cohesive energies of 22 transition metals missed by 0.4 eV per atom on average, and a compound carries its elements' errors in proportion.", "The states at the Fermi level are averaged over about 0.1 eV.", "A label such as Zn1 counts that element's sites, in the structure's order.", "The formation energy is relative to ω-Zr (lower in r²SCAN than its usual form) and hcp Zn."], "caution": "Some of these results are doubtful; see the notes after them.", "structure": {"cell": {"a": 9.342, "b": 13.869, "c": 5.459}, "sites": [["Zr", "16b", 0.0808, 0.1993, 0], ["Zn", "8a", 0, 0, 0.175], ["Zn", "16b", 0.0742, 0.1197, 0.5039]], "relaxed_in": "r²SCAN", "before_relaxation": {"source": "a calculated one from the Alexandria database", "space_group": "Fdd2", "cell": {"a": 9.445, "b": 13.847, "c": 5.522}, "sites": [["Zr", "16b", 0.0805, 0.1976, 0], ["Zn", "8a", 0, 0, 0.1664], ["Zn", "16b", 0.0732, 0.1186, 0.5053]]}}, "values": {"formation_energy_eV_per_atom": -0.291, "energy_above_hull_meV_per_atom": 63, "cohesive_energy_eV_per_atom": 3.45, "band_gap_eV": 0.0, "states_at_fermi_level_per_eV_per_atom": 0.63, "unenhanced_sommerfeld_coefficient_mJ_per_K2_per_mol_of_atoms": 1.49, "density_g_per_cm3": 7.11, "volume_Å3_per_atom": 17.68, "magnetic_order": "antiferromagnetic", "kind_of_order_is_decided_in_this_method": false, "net_moment_μB_per_formula_unit": 0.0, "dimensions_of_bonding": 3, "is_polar": true, "nearest_neighbours_Å": {"Zn–Zn": 2.48, "Zr–Zn": 2.81}, "neighbours": {"Zr": "9 Zn at 2.81 to 3.20 Å and 5 Zr (2 at 3.40, 2 at 3.42 and 1 at 3.46 Å)", "Zn1": "4 Zn (2 at 2.48 and 2 at 2.54 Å) and 6 Zr (2 at 2.89, 2 at 3.02 and 2 at 3.20 Å)", "Zn2": "4 Zn (1 at 2.48, 1 at 2.54 and 2 at 2.71 Å) and 6 Zr at 2.81 to 2.96 Å"}, "lowest_mixture_of_other_formulas": [{"formula": "ZrZn2", "space_group": "Fd-3m", "share_of_atoms": 0.6, "formation_energy_eV_per_atom": -0.374, "structure_is_from": "the Materials Project"}, {"formula": "ZrZn", "space_group": "Pm-3m", "share_of_atoms": 0.4, "formation_energy_eV_per_atom": -0.322, "structure_is_from": "the Materials Project"}], "energy_above_that_mixture_meV_per_atom": 63}, "notes_on_the_results": {"notes": ["Another structure of this formula, one from Alexandria in space group P4/mbm, lies 34 meV per atom below the crystal. That structure has a formation energy of −0.325 eV per atom and 17.8 Å³ per atom, and is listed with 10 atoms in its primitive cell. On its own mesh of k-points, that structure's gap is zero in r²SCAN.", "The magnetic order is undecided, since the lowest states are too close to rank with confidence. DFT often gives a metal weak moments that the real one lacks, so this one's may not be real."]}, "run_times": {"relaxation_and_ground_state": ["The learned potential PET-MAD, first guess at the structure, which DFT may not use (10 atoms): 11 s on 4 vCPUs (AMD EPYC).", "r²SCAN single point, 3 runs (10 atoms): from 8 s (192 k-points, light settings) to 25 s (63 k-points, spin-polarised) on 4 vCPUs, summing to 51 s.", "r²SCAN single point, 8 runs (spin-polarised): from 20 s to 62 s (both of those: 10 atoms, 192 k-points, light settings) on 16 vCPUs (Intel Xeon), summing to 4.7 min.", "r²SCAN relaxation, 2 runs (10 atoms, 245 k-points, spin-polarised, 5 steps): 33 to 52 s each on 16 vCPUs (Intel Xeon).", "r²SCAN single point with band energies (10 atoms, 600 k-points, bands at 320 k-points, spin-polarised): 64 s on 16 vCPUs (Intel Xeon).", "Together these used 2.0 vCPU-hours."]}}